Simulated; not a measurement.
{"formula": "Lu5In3", "space_group": "P6_3/mcm", "property": "relaxed structure and ground state", "method": {"name": "r²SCAN+D3", "program": "dft", "in_general": "The crystal is relaxed with density functional theory in a plane-wave PAW code, using r²SCAN+D3, with spin. That is r²SCAN, a meta-GGA functional, with the D3(BJ) correction for dispersion forces. DFT starts from a learned potential's guess (PET-MAD or PET-OMat) where that lies near the starting structure, and from the starting structure too where the guess goes far. A few collinear magnetic orders are tried wherever a moment survives, and the relaxation keeps the starting symmetry unless such an order lowers it. All this is at 0 K, for perfectly ordered crystals, without zero-point energy, spin–orbit coupling or a Hubbard U. D3 adds an attraction between pairs of atoms, whose strength goes by their elements and their numbers of neighbours. It is used with Becke–Johnson damping and without its three-body term. D4 has one, but its pair terms differ too, since they depend on charges and have other fitted numbers. In the binding between layers, chains or molecules, that difference outweighed the triples in about half of 38 crystals that we compared. For some elements the pairs' strength can change abruptly with the number of neighbours, which put steps of up to 75 meV per atom in the energies of their measured crystals as we scaled the cells. Such steps turned up with Cr, Mn, Fe, Co, Ni, Ge, Mo, Tc, Ru, Pd, In, Sn, W, Re, Tl and Pb, though seldom with some of them."}, "notes": ["The dispersion term of r²SCAN+D3 can change abruptly with an atom's number of neighbours. As we scaled measured crystals' cells, this put steps of up to 5 meV per atom in the energies of some with In. We didn't check this crystal or its elements' references for such a step. One could make its cell and energy wrong."], "values": {"volume_Å3_per_atom": 26.38, "density_g_per_cm3": 9.59, "formation_energy_eV_per_atom": -0.454, "band_gap_eV": 0.0, "magnetic_order": "none"}, "structure": {"cell": {"a": 8.778, "c": 6.325}, "sites": [["Lu", "4d", "1/3", "2/3", 0], ["Lu", "6g", 0.2361, 0, 0.25], ["In", "6g", 0.5987, 0, 0.25]], "relaxed_in": "r²SCAN+D3", "starting_structure": "a calculated one from the Materials Project", "before_relaxation": {"space_group": "P6_3/mcm", "cell": {"a": 8.863, "c": 6.501}, "sites": [["Lu", "4d", "1/3", "2/3", 0], ["Lu", "6g", 0.2491, 0, 0.25], ["In", "6g", 0.6073, 0, 0.25]]}}, "notes_on_the_results": {"notes": ["Relaxed Lu₅In₃: space group P6_3/mcm, 16 atoms in the primitive cell, 26.38 Å³ per atom, 9.59 g/cm³", "Neighbours: Lu1 has 6 In at 3.11 Å and 8 Lu (2 at 3.16 and 6 at 3.78 Å). Lu2 has 5 In (2 at 3.07, 1 at 3.18 and 2 at 3.48 Å) and 10 Lu (2 at 3.59 and 8 at 3.78 Å). In has 9 Lu at 3.07 to 3.48 Å and 2 In at 3.61 Å.", "Formation energy: −0.454 eV per atom, from hcp Lu (space group P6_3/mmc, ferromagnetic in r²SCAN+D3, unlike the real metal; the moments lower it by about 25 meV per atom) and fcc In (space group Fm-3m, not its usual form).", "Magnetism: no moments. No lower state came from starting with parallel or opposed spins.", "Band gap (r²SCAN+D3): none, so it is a metal. The density of states at the Fermi level, averaged over about 0.1 eV, is 1.01 per eV per atom."]}, "run_times": {"this_calculation": ["r²SCAN+D3 single point, 8 runs (16 atoms): from 34 s (288 k-points) to 76 s (96 k-points, spin-polarised, light settings) on 4 vCPUs, summing to 6.1 min.", "r²SCAN+D3 single point, 9 runs (spin-polarised, light settings): from 44 s to 2.1 min (both of those: 32 atoms, 48 k-points) on 16 vCPUs, summing to 9.2 min.", "r²SCAN+D3 relaxation (16 atoms, 150 k-points, 5 steps): 30 s on 16 vCPUs (Intel Xeon).", "r²SCAN+D3 single point with band energies (16 atoms, 175 k-points, bands at 78 k-points): 14 s on 16 vCPUs (AMD EPYC).", "s-dftd3, D3 dispersion energies at several volumes (16 atoms): 1 s on 4 vCPUs (AMD EPYC).", "Together these used 3.1 vCPU-hours."]}}